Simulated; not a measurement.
{"formula": "YPd15In4", "space_group": "P4/mmm", "property": "orbital make-up of the electronic states", "method": {"name": "r²SCAN, with Löwdin's projections of the states", "program": "our DFT code", "known_error": "In our tests on 61 crystals, our DFT code and VASP agreed within 0.05 eV on a centre and 1 point on a share nine times in ten, but another choice of orbitals often changes a share by 10 to 60% of itself, and typically moves a centre by 0.1 eV, or by 0.3 for an early metal's d and 0.7 for a metal's p."}, "notes": ["Our DFT code projects the states on free atoms' orbitals, made orthogonal by Löwdin's method, and our own script averages over energy, so counts and shares are approximate.", "A shell's centre is the mean energy of the middle 80% of its filled states, over all its element's atoms, and its marks are the means around their 10% and 90% points. Its count includes its share of the bonds, so a formally empty shell has one too.", "Energies are from the Fermi level, and states are counted down to −12 eV, or −17 for Y 4d, In 5s and In 5p. A shell may have gaps between its marks, so its centre is a mean and needn't be a level. Weight in a distant band can pull a mark far out, and the centre too.", "Densities of states are of both spins, and are converged to about 5%, except beside narrow peaks and in dips. Those at the Fermi level are averaged over about 0.1 eV, so beside a steep edge they take in its tail.", "The rest of the states lies in shells that aren't named, such as most elements' outer s, or in no orbital, as between the atoms. Most metals' empty p shells aren't projected on, so their neighbours' counts and shares take in part of that weight.", "The d shell of Y is wide enough to take in part of the neighbours' states, so its weight in the filled states and at the Fermi level can be too high.", "These states are calculated without spin–orbit coupling, which would split In 5p."], "values": {"filled_shells": {"Y 4d": {"electrons_per_atom": 2.0, "centre_eV": -2.67, "lower_mark_eV": -4.4, "upper_mark_eV": -0.6}, "Pd 4d": {"electrons_per_atom": 9.3, "centre_eV": -2.47, "lower_mark_eV": -4.2, "upper_mark_eV": -0.8}, "In 5s": {"electrons_per_atom": 1.1, "centre_eV": -5.85, "lower_mark_eV": -7.7, "upper_mark_eV": -0.5}, "In 5p": {"electrons_per_atom": 1.9, "centre_eV": -3.61, "lower_mark_eV": -5.5, "upper_mark_eV": -1.2}}, "states_at_the_fermi_level_per_eV_per_atom": 0.69, "mean_states_per_eV_per_atom_in_ranges_from_the_fermi_level": {"−1.5 to 0 eV": 1.34, "−0.3 to 0 eV": 1.01, "0 to 0.3 eV": 0.41, "0 to 1.5 eV": 0.23}, "shares_at_the_fermi_level_percent": {"Pd 4d": 74, "In 5s": 5, "In 5p": 5, "Y 4d": 3, "the rest": 13}, "states_at_the_fermi_level_per_eV_per_atom_of_its_element": {"Y 4d": 0.38, "Pd 4d": 0.67, "In 5s": 0.19, "In 5p": 0.16}}, "structure": {"cell": {"a": 4.023, "c": 20.061}, "sites": [["Y", "1a", 0, 0, 0], ["Pd", "1c", 0.5, 0.5, 0], ["Pd", "2e", 0, 0.5, 0.5], ["Pd", "2h", 0.5, 0.5, 0.2024], ["Pd", "2h", 0.5, 0.5, 0.4014], ["Pd", "4i", 0, 0.5, 0.1046], ["Pd", "4i", 0, 0.5, 0.3023], ["In", "2g", 0, 0, 0.2044], ["In", "2g", 0, 0, 0.4011]], "relaxed_in": "r²SCAN", "starting_structure": "a calculated one from the Alexandria database"}, "ground_state": {"method": "r²SCAN", "program": "our DFT code", "energy_above_hull_meV_per_atom": 25, "magnetic_order": "none"}, "notes_on_the_results": {"notes": ["Within 1.5 eV of the Fermi level the density of states, per eV and atom and averaged over about 0.1 eV, is highest (2.80) at the lower end of that range. Within 1.5 eV of the Fermi level it is lowest (0.15) at +0.95 eV."]}, "run_times": {"this_property": ["Our DFT code, r²SCAN single point with density of states (20 atoms, 243 k-points, 1,024-point k-mesh for the density of states): 34 s on 16 vCPUs (AMD EPYC)."]}}